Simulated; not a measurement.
{"material": "Al0.75Sc0.25N with As on 2.08% of the anion sites, stress-free", "series": ["Wurtzites with 1 As on anion sites, in a cell of 48 formula units, stress-free: the host changes", "Al0.75Sc0.25N with n As on anion sites, in a cell of 48 formula units, stress-free: the number n changes"], "method": "Plane-wave PAW DFT in our DFT code, with static nuclei, in a neutral periodic cell of 48 formula units, Al36Sc12N47As. Structures were searched with the learned potential PET-MAD, which also proposed the steps, and relaxed on r²SCAN+rVV10's forces at the k-point (¼, ¼, ¼). Values in r²SCAN, PBEsol and LDA are each relaxed again in that functional, on its own lattice, and HSE06's are single points on the r²SCAN+rVV10 structures. Energies, gaps and charges are taken on four k-points that include Γ, after a search for lower electronic states, which also tries spin in the main method, and in the others if the gap is narrow. A gap is between the last filled and the first empty level there, a defect's included. The smooth cutoff is centred at 570 eV, or 510 eV in HSE06. The cell's size and c/a are free, and it keeps its hexagonal shape. The cations are in one fixed quasi-random arrangement. Coordinations are Hoppe's effective ones, with their weighted bond lengths. The dopants' and vacancies' sites aren't searched again in the reversed state, so it can differ in energy. Uniform reversal is a climbing elastic band on which the columns of atoms along c are held in step. The atoms are otherwise free. A barrier is its top over the starting state. That top wasn't tested for a second unstable direction, so a lower way may lie beside it. The polarisation is half the charge that a reversal moves along c, by Berry phases. Those phases, and the images' and the reversed state's energies, are at (¼, ¼, ¼). The steepest slope is the field along c at which the band's own path would run downhill throughout. Nothing is relaxed in a field, so it only estimates the intrinsic coercive field. Real films switch by nuclei and moving walls, at lower fields. The free path holds no atoms, and its barrier depends on the cell's size. It was searched with PET-MAD, on which its way between the saddles rests. The other methods have only the saddle that is highest in the main one.", "known_errors": ["The checks against measurements give mean differences, for r²SCAN+rVV10 unless another method is named. Our marks were set beforehand. A value's is in brackets, and changes between compositions or stresses have to be within 50% of their size, with 80% going the right way.", "The polarisation, against the remanent one of AlScN, AlBN, AlYN, AlGdN, GaScN and ZnMgO films: 7% off on 15 values (mark 10%); the changes are 37% off; 6 of 6 go the right way. This met our marks.", "The steepest slope of a uniform reversal's energy against its polarisation, in stress-free cells, against alloy films' coercive fields: 4.0 times as large on 9 values (mark 50%). This missed our marks. In clamped AlScN it's 6 times. Films switch by nuclei and moving walls.", "That slope's relative changes, against those of coercive fields: the changes are 39% off; 12 of 14 go the right way. This met our marks.", "Barriers have no measured values. Other dopants weren't checked, nor the effects of vacancies.", "VASP's r²SCAN+rVV10 differs by 1% on 6 barriers (of 228 meV per formula unit on average).", "In undoped crystals, on 24 barriers (of 409 meV per formula unit on average), the differences from the RPA are 3% for r²SCAN+rVV10, 4% for r²SCAN, 8% for PBEsol, 4% for LDA and 2% for HSE06.", "The free path is searched twice, the second time harder, and the lower sound one is kept. ", "Our DFT code warns that the Berry phases' mesh is coarse, but 2×2×4 k-points changed 7 polarisations by 0.2% at most.", "Another quasi-random arrangement of the dopants changed 12 uniform barriers by 4% on average, and 19 meV per formula unit at most."], "starting_state": {"r²SCAN+rVV10": {"a_A": 3.241, "c_A": 5.009, "c_over_a": 1.545, "mean_u": 0.3925, "least_and_most_buckling_of_a_column_A": [0.12, 0.63], "volume_per_cation_site_A3": 22.79, "by_element": {"Al": {"coordination": 3.9, "bond_A": 1.904, "bader_charge_e": 2.49}, "Sc": {"coordination": 4.0, "bond_A": 2.084, "bader_charge_e": 1.89}, "N": {"coordination": 3.8, "bond_A": 1.933, "bader_charge_e": -2.34}, "As": {"coordination": 4.1, "bond_A": 2.37, "bader_charge_e": -2.15}}}, "gap_eV": {"r²SCAN+rVV10": 3.09, "HSE06": 3.85}}, "uniform_reversal": {"by the layered hexagonal structure": {"motion": "Each buckled layer flattens, and buckles the other way.", "barrier_meV_per_formula_unit": {"r²SCAN+rVV10": 164.0, "r²SCAN": 173.6, "PBEsol": 126.4, "LDA": 121.0, "HSE06": 163.2}, "polarisation_uC_per_cm2": {"r²SCAN+rVV10": 113.1, "r²SCAN": 113.5, "PBEsol": 111.9, "LDA": 113.0}, "steepest_slope_as_a_field_there_and_back_MV_per_cm": {"r²SCAN+rVV10": [19.7, 19.1], "r²SCAN": [20.6, 20.1], "PBEsol": [15.8, 15.2], "LDA": [15.6, 15.0]}, "reversed_state's_energy_meV_per_formula_unit": {"r²SCAN+rVV10": 16.4, "r²SCAN": 16.3, "PBEsol": 14.8, "LDA": 14.9}, "r²SCAN+rVV10": {"anions'_mean_travel_against_the_cations_A": 1.075, "effective_charge_of_an_anion_over_that_travel_e": -3.0, "images": {"charge_switched_uC_per_cm2": [0.0, 7.3, 17.1, 31.8, 53.3, 83.4, 124.7, 153.1, 177.6, 195.5, 208.9, 218.8, 226.3], "energy_meV_per_formula_unit": [0.0, 8.9, 33.6, 74.3, 121.5, 154.8, 163.5, 155.2, 125.0, 85.7, 49.6, 25.1, 16.4], "largest_force_left_eV_per_A": 0.06}}, "top": {"r²SCAN+rVV10": {"a_A": 3.401, "c_A": 4.326, "c_over_a": 1.272, "mean_u": 0.51, "least_and_most_buckling_of_a_column_A": [-0.05, 0.0], "volume_per_cation_site_A3": 21.67, "by_element": {"Al": {"coordination": 4.3, "bond_A": 1.96, "bader_charge_e": 2.51}, "Sc": {"coordination": 4.7, "bond_A": 2.113, "bader_charge_e": 1.87}, "N": {"coordination": 4.4, "bond_A": 1.989, "bader_charge_e": -2.36}, "As": {"coordination": 5.0, "bond_A": 2.309, "bader_charge_e": -2.09}}}, "gap_eV": {"r²SCAN+rVV10": 1.78, "HSE06": 2.58}}}}, "lowest_free_path_found": {"search": "PET-MAD relaxed 10 paths, towards 1 reversed state. The one that was kept, by its r²SCAN+rVV10 top, began as the route by the layered hexagonal structure, taken by single columns. It has 20 high summits in PET-MAD, of which r²SCAN+rVV10 refined 2.", "barrier_meV_per_formula_unit": {"r²SCAN+rVV10": 67.9, "r²SCAN": 65.6, "PBEsol": 65.6, "LDA": 67.5, "HSE06": 65.0}, "r²SCAN+rVV10": {"barrier_eV_per_cell": 3.26, "barrier_over_the_lowest_uniform_one": 0.41, "columns_at_the_top": {"under a fifth of the way": 8, "on their way": 2, "over four fifths of the way": 14}}, "top": {"r²SCAN+rVV10": {"a_A": 3.26, "c_A": 5.013, "c_over_a": 1.538, "mean_u": 0.5312, "least_and_most_buckling_of_a_column_A": [-0.62, 0.62], "volume_per_cation_site_A3": 23.06, "by_element": {"Al": {"coordination": 3.9, "bond_A": 1.9, "bader_charge_e": 2.49}, "Sc": {"coordination": 4.0, "bond_A": 2.093, "bader_charge_e": 1.89}, "N": {"coordination": 3.8, "bond_A": 1.93, "bader_charge_e": -2.35}, "As": {"coordination": 3.9, "bond_A": 2.326, "bader_charge_e": -2.19}}}, "gap_eV": {"r²SCAN+rVV10": 2.86, "HSE06": 3.63}}}, "changes": {"from": "AlN with Sc on 25% of the cation sites, stress-free", "the barrier to uniform reversal by the layered hexagonal structure, in meV per formula unit": {"r²SCAN+rVV10": 46.6, "r²SCAN": 46.8, "PBEsol": 41.0, "LDA": 41.2, "HSE06": 47.9, "methods_agree_on_the_sign": "yes"}, "the barrier on the lowest free path found, in meV per formula unit": {"r²SCAN+rVV10": -7.3, "r²SCAN": -7.6, "PBEsol": -5.8, "LDA": -5.9, "HSE06": -7.3, "methods_agree_on_the_sign": "yes"}, "the polarisation that reverses by the layered hexagonal structure, in μC/cm²": {"r²SCAN+rVV10": -3.8, "r²SCAN": -3.8, "PBEsol": -3.7, "LDA": -3.6, "methods_agree_on_the_sign": "yes"}}, "r²SCAN+rVV10_structure_at_the_top_by_the_layered_hexagonal_structure": {"cell_A": [[10.203, 0.0, 0.0], [0.0, 11.781, 0.0], [0.0, 0.0, 8.653]], "fractional_positions": {"Al": "0.9947 0.0051 0.9647; 0.1536 0.2560 0.9692; 0.9983 0.1639 0.2228; 0.1590 0.4193 0.2159; 0.9952 0.0021 0.4756; 0.1541 0.2550 0.4709; 0.9936 0.1681 0.7174; 0.1536 0.4180 0.7234; 0.9950 0.4999 0.9664; 0.9963 0.6661 0.2253; 0.1382 0.9095 0.2216; 0.9951 0.5006 0.4737; 0.1570 0.7500 0.4728; 0.9930 0.6640 0.7154; 0.1500 0.9143 0.7187; 0.3264 0.2006 0.2228; 0.5033 0.4178 0.2207; 0.5062 0.2514 0.4688; 0.3309 0.4961 0.9700; 0.5086 0.7422 0.9610; 0.5263 0.9068 0.2194; 0.5092 0.7483 0.4794; 0.5153 0.9095 0.7216; 0.8367 0.2489 0.9679; 0.6712 0.1624 0.2289; 0.6732 0.9972 0.4737; 0.8340 0.2468 0.4727; 0.6735 0.1641 0.7132; 0.8371 0.4145 0.7186; 0.6737 0.5025 0.9671; 0.8361 0.7500 0.9647; 0.8397 0.9165 0.2261; 0.6741 0.4990 0.4733; 0.8376 0.7523 0.4755; 0.6786 0.6668 0.7171; 0.8376 0.9161 0.7146", "Sc": "0.1553 0.7481 0.9693; 0.3291 0.9978 0.9539; 0.5068 0.2527 0.9771; 0.3342 0.9928 0.4933; 0.3261 0.1800 0.7188; 0.5088 0.4193 0.7217; 0.3347 0.6692 0.2218; 0.3276 0.4913 0.4694; 0.3322 0.6676 0.7198; 0.6765 0.9970 0.9688; 0.8364 0.4103 0.2225; 0.6765 0.6663 0.2234", "N": "0.9938 0.0030 0.2284; 0.1531 0.2580 0.2248; 0.9982 0.1647 0.4755; 0.1479 0.4140 0.4758; 0.9940 0.0056 0.7232; 0.1434 0.2589 0.7266; 0.9961 0.1672 0.9761; 0.1588 0.4206 0.9751; 0.0059 0.5076 0.2267; 0.1511 0.7523 0.2311; 0.9963 0.6633 0.4783; 0.1474 0.9107 0.4856; 0.9954 0.5019 0.7247; 0.1507 0.7512 0.7202; 0.9840 0.6579 0.9741; 0.1476 0.9207 0.9663; 0.5054 0.2537 0.2325; 0.3283 0.1915 0.4737; 0.5146 0.4150 0.4719; 0.3306 0.9930 0.7224; 0.5163 0.2446 0.7209; 0.3193 0.1857 0.9761; 0.5049 0.4299 0.9793; 0.3308 0.4859 0.2197; 0.5082 0.7544 0.2305; 0.3323 0.6755 0.4746; 0.5186 0.9083 0.4897; 0.3199 0.4902 0.7300; 0.5164 0.7464 0.7213; 0.3427 0.6620 0.9742; 0.5074 0.9009 0.9629; 0.6761 0.9963 0.2333; 0.8348 0.2367 0.2323; 0.6684 0.1628 0.4713; 0.8347 0.4135 0.4818; 0.6756 0.0010 0.7187; 0.8322 0.2488 0.7196; 0.6818 0.1692 0.9819; 0.8355 0.4122 0.9682; 0.6623 0.4942 0.2256; 0.8472 0.7581 0.2317; 0.6747 0.6639 0.4818; 0.8362 0.9164 0.4784; 0.6847 0.5063 0.7265; 0.8367 0.7533 0.7200; 0.6748 0.6665 0.9685; 0.8477 0.9088 0.9741", "As": "0.3348 0.0060 0.2242"}}, "run_times": ["one route's r²SCAN+rVV10 relaxations and elastic bands in our DFT code, with starts and steps from PET-MAD (96 atoms): 605 s on 8 vCPUs (AMD EPYC 9755).", "a search for paths with PET-MAD, and its r²SCAN+rVV10 saddles in our DFT code, 2 runs (96 atoms): 2,907 to 6,832 s each on 16 vCPUs (AMD EPYC 9755).", "r²SCAN+rVV10 single points in our DFT code, with a search for lower electronic states and Bader charges (96 atoms): 912 s on 8 vCPUs (AMD EPYC 9755).", "the phases, bands and saddle relaxed again in r²SCAN, in our DFT code, with steps from PET-MAD (96 atoms): 636 s on 8 vCPUs (AMD EPYC 9755).", "r²SCAN single points in our DFT code, with a search for lower electronic states (96 atoms): 316 s on 8 vCPUs (AMD EPYC 9755).", "the phases, bands and saddle relaxed again in PBEsol, in our DFT code, with steps from PET-MAD (96 atoms): 372 s on 8 vCPUs (AMD EPYC 9755).", "PBEsol single points in our DFT code, with a search for lower electronic states (96 atoms): 111 s on 8 vCPUs (AMD EPYC 9755).", "the phases, bands and saddle relaxed again in LDA, in our DFT code, with steps from PET-MAD (96 atoms): 400 s on 8 vCPUs (AMD EPYC 9755).", "LDA single points in our DFT code, with a search for lower electronic states (96 atoms): 78 s on 8 vCPUs (AMD EPYC 9755).", "HSE06 single points in our DFT code, with a search for lower electronic states (96 atoms): 35 s on one H100.", "r²SCAN+rVV10 single points in our DFT code, with a search for lower electronic states and Berry phases (96 atoms): 442 s on 8 vCPUs (AMD EPYC 9755).", "r²SCAN single points in our DFT code, with a search for lower electronic states and Berry phases (96 atoms): 489 s on 8 vCPUs (AMD EPYC 9755).", "PBEsol single points in our DFT code, with a search for lower electronic states and Berry phases (96 atoms): 103 s on 8 vCPUs (AMD EPYC 9755).", "LDA single points in our DFT code, with a search for lower electronic states and Berry phases (96 atoms): 127 s on 8 vCPUs (AMD EPYC 9755)."]}